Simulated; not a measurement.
{"formula": "PtSe2", "space_group": "R-3m", "property": "shifts of the vibrations at Γ with pressure", "method": {"name": "harmonic modes at Γ, from force constants by displacements in r²SCAN+rVV10, in cells with 1% less and more volume, with the shape and atoms relaxed", "program": "The DFT code, with our own scripts for the modes and their slopes", "known_error": "In our tests on 14 insulators without moments, half of 62 measured slopes, all under 10 cm⁻¹ per GPa, were met within 0.4, and nine in ten within 1.1."}, "notes": ["A Grüneisen parameter is −d ln ν/d ln V, and a slope is that times the frequency over the bulk modulus, both at zero pressure and 0 K.", "Under 50 cm⁻¹ neither a Grüneisen parameter nor a slope counts as a value, since a small error in the forces can change them much.", "In our tests, two codes' Grüneisen parameters differed by up to 0.15 for lines above 170 cm⁻¹, and mostly by up to 0.4 for those from 90 to 150, and none under 90 was compared. For a line near 90 cm⁻¹ that pressure softens fast, they were −5.9 and −4.4.", "Polar modes are taken at their transverse frequencies.", "The values leave out spin–orbit coupling."], "caution": "The crystal's structure or ground state is in some doubt; see the notes after the results.", "values": {"highest_mode_slope_cm-1_per_GPa": 2.0, "highest_mode_gruneisen_parameter": 0.23, "least_gruneisen_parameter_of_modes_from_50_cm-1": 0.07, "modes": [{"frequency_cm-1": 25, "symmetry": "Eg", "allowed_in": "Raman", "gruneisen_parameter": null, "slope_cm-1_per_GPa": null, "kinetic_energy_and_motion": "Pt 58%, Se 42%"}, {"frequency_cm-1": 35, "symmetry": "A1g", "allowed_in": "Raman", "gruneisen_parameter": null, "slope_cm-1_per_GPa": null, "kinetic_energy_and_motion": "Pt 59%, Se 41%"}, {"frequency_cm-1": 177, "symmetry": "Eg", "allowed_in": "Raman", "gruneisen_parameter": 0.07, "slope_cm-1_per_GPa": 0.4, "kinetic_energy_and_motion": "Se 99%"}, {"frequency_cm-1": 177, "symmetry": "Eu", "allowed_in": "infrared", "gruneisen_parameter": 0.13, "slope_cm-1_per_GPa": 0.8, "kinetic_energy_and_motion": "Se 100%"}, {"frequency_cm-1": 205, "symmetry": "A2u", "allowed_in": "infrared", "gruneisen_parameter": 0.14, "slope_cm-1_per_GPa": 1.0, "kinetic_energy_and_motion": "Se 100%"}, {"frequency_cm-1": 209, "symmetry": "A1g", "allowed_in": "Raman", "gruneisen_parameter": 0.31, "slope_cm-1_per_GPa": 2.3, "kinetic_energy_and_motion": "Se 100%"}, {"frequency_cm-1": 219, "symmetry": "Eu", "allowed_in": "infrared", "gruneisen_parameter": 0.13, "slope_cm-1_per_GPa": 1.0, "kinetic_energy_and_motion": "Se 55%, Pt 45%; stretches Pt–Se"}, {"frequency_cm-1": 227, "symmetry": "Eg", "allowed_in": "Raman", "gruneisen_parameter": 0.48, "slope_cm-1_per_GPa": 4.0, "kinetic_energy_and_motion": "Se 58%, Pt 42%; stretches Pt–Se"}, {"frequency_cm-1": 230, "symmetry": "A2u", "allowed_in": "infrared", "gruneisen_parameter": 0.08, "slope_cm-1_per_GPa": 0.7, "kinetic_energy_and_motion": "Se 55%, Pt 45%; stretches Pt–Se"}, {"frequency_cm-1": 235, "symmetry": "A1g", "allowed_in": "Raman", "gruneisen_parameter": 0.23, "slope_cm-1_per_GPa": 2.0, "kinetic_energy_and_motion": "Se 59%, Pt 41%; stretches Pt–Se"}], "bulk_modulus_GPa": 28, "percent_change_of_axes_for_1_percent_of_volume": {"a": 0.03, "c": 0.94}}, "structure": {"cell": {"a": 3.708, "c": 33.216}, "sites": [["Pt", "6c", 0, 0, 0.0804], ["Se", "6c", 0, 0, 0.2132], ["Se", "6c", 0, 0, 0.3745]], "relaxed_in": "r²SCAN+rVV10", "starting_structure": "a calculated one from the Open Quantum Materials Database"}, "ground_state": {"method": "r²SCAN+rVV10", "program": "dft", "energy_above_hull_meV_per_atom": 5, "magnetic_order": "none"}, "notes_on_the_results": {"notes": ["A separate calculation of its harmonic spectrum, by frozen waves, found no imaginary mode at its own wavevectors.", "The remaining notes are on the crystal's structure and ground state.", "The crystal lies 5 meV per atom above another structure of this formula, a measured one (COD 1539198) in space group P-3m1.", "In r²SCAN+rVV10, a gap as narrow as this crystal's is often half the real one, or less."]}, "run_times": {"this_property": ["r²SCAN+rVV10 relaxation in a fixed cell, 5 runs (6 atoms, 432 k-points): from 6 s (1 step) to 10 s (4 steps) on 16 vCPUs (AMD EPYC), summing to 36 s.", "r²SCAN+rVV10 finite-difference Γ-point phonons with their ground state, 4 runs (6 atoms): from 40 s (432 k-points) to 78 s (1,250 k-points) on 16 vCPUs (AMD EPYC), summing to 4.5 min.", "Together these used 82 vCPU-minutes."]}}